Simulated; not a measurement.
{"material": "amorphous Si₀.₈Al₀.₂O₁.₉ on Si", "family": "amorphous insulators on silicon, germanium and other cubic channels", "design": {"channel": "Si", "host": "Si", "guest": "Al", "share": 0.2, "nitrogen": 0}, "what": "one periodic stack of amorphous Si₀.₈Al₀.₂O₁.₉ and Si(001), with two interfaces", "formula": "Al8O92Si120", "method": "A stack is periodic, with two abrupt interfaces on Si(001), and has no native oxide, interlayer, hydrogen or fixed charge. The insulator has just enough extra anions to take the electrons of the faces' cut bonds. The insulator was melted and quenched between the faces by the learned potential PET-MAD, with every mass set to 25 u, under restraints that keep the channel whole, its back bonds free of anions, the anions apart and the film unpolarised. Then r²SCAN relaxed it for up to about eight steps at one k-point, with the channel's inner planes held, and lined up the two sides by the potentials at their atoms. The insulator's edges are medians over 6 cells of the glass alone, which PET-MAD quenched and r²SCAN relaxed. They are from PBE0 with 1/ε∞ of exact exchange, in one snapshot of PET-MAD's zero-point and 300 K vibrations. The channel's edges are HSE06's at r²SCAN's lattice, with the valence edge raised as spin–orbit coupling raises r²SCAN's. The code is our DFT code, but for the channel's lattice and spin–orbit shift and the glass's ε∞, which are VASP's.", "check_against_measurements": {"summary": "This method failed its check, against internal photoemission from one group on 12 channels and photoemission from seven groups on silicon. Between channels, a change in the insulator's conduction edge over the channel's valence edge was 0.68 eV off (root mean square), where 0.5 was allowed and predicting no change gives 0.70. A change of insulator was 0.69 eV off for electrons, against 0.64, and 0.87 for holes, against 0.92. Without silica, both were about twice as far off as predicting no change. Against internal photoemission, the conduction edges of insulators other than silica lay 0.5 eV too low on silicon, on average, and 0.5 eV too high on germanium. Barriers for holes were 0.7 eV too high on average, and Al₂O₃'s and HfO₂'s on silicon 0.9 to 2.3 eV too high. Nine of the alloy channels weren't compared, SiGe among them. The channel's gap, which the barrier for electrons subtracts, is unchecked, as are the density, the permittivity and the bonds.", "properties": {}}, "caveats": ["The potential feels no long-range field, and it sets where the ions near the interface end up, and so the interface's dipole. Melting eight pairs again in r²SCAN moved their mean barriers by up to 0.7 eV, and the standard errors leave that out.", "A stack has a gap if r²SCAN gives it over 0.3 eV at its one k-point. The others are averaged in, and the mean is unsound if they are the majority.", "By our own rule, a cell is partly crystallised if its cations' strongest Bragg peak is over half a perfect crystal's. Glassy ones have 0.15 to 0.4 of it, and some lie between.", "The hybrid's gaps of these glasses can miss those of real films by about 2 eV either way. Silica's is 9.9 eV against a measured 8.9 (Afanas'ev and Stesmans, 2000)."], "against_photoemission": "This very pair wasn't compared. In the check's SiO₂ on Si, the insulator's conduction edge over the channel's valence edge is 0.11 eV below the median of 3 series of measurements (whose values span 0.2 eV), and the barrier for holes is 1.13 eV above the median of 5 series of measurements (whose values span 0.5 eV). This design may miss by another amount.", "this_stack": {"electron_barrier_ev": 3.525, "hole_barrier_ev": 4.334, "r2scan_gap_at_one_k_point_ev": 0.781}, "mean_of_all_stacks": {"electron_barrier_ev": 2.781, "hole_barrier_ev": 5.078, "percent_with_a_gap": 80.0}, "partly_crystallised": false, "strongest_bragg_peak_of_the_cations": 0.255, "mean_atom_of_the_channel_faces": {"bonds_to_insulator_anions": 1.938, "bonds_to_insulator_cations": 0.0, "bonds_along_the_face": 0.125, "share_with_under_four_bonds": 0.0}, "largest_force_left_ev_angstrom": 0.128, "quench_ps": 13.8, "structure_from_learned_potential": {"lattice_angstrom": [[10.88, 0.0, 0.0], [0.0, 10.88, 0.0], [0.0, 0.0, 30.49]], "sites_fractional": [["Si", 0.9978, 0.9697, 0.4442], ["Si", 0.2855, 0.3004, 0.4343], ["Si", 0.975, 0.4968, 0.4472], ["Si", 0.2857, 0.7764, 0.4368], ["Si", 0.4099, 0.0043, 0.4627], ["Si", 0.7928, 0.2655, 0.4483], ["Si", 0.4476, 0.4511, 0.4412], ["Si", 0.7786, 0.7736, 0.4531], ["Si", 0.1192, 0.3909, 0.4007], ["Si", 0.3752, 0.1299, 0.401], ["Si", 0.1334, 0.874, 0.3953], ["Si", 0.3783, 0.6164, 0.3997], ["Si", 0.6286, 0.3675, 0.4078], ["Si", 0.8923, 0.1256, 0.4025], ["Si", 0.6417, 0.8553, 0.4004], ["Si", 0.8662, 0.6313, 0.4014], ["Si", 0.0053, 0.2538, 0.3565], ["Si", 0.2534, 0.0068, 0.3548], ["Si", 0.9992, 0.7474, 0.356], ["Si", 0.2477, 0.5037, 0.3549], ["Si", 0.5079, 0.2497, 0.3581], ["Si", 0.7529, 0.0028, 0.3593], ["Si", 0.5027, 0.7468, 0.3568], ["Si", 0.744, 0.4981, 0.3589], ["Si", 0.125, 0.125, 0.3122], ["Si", 0.375, 0.375, 0.3122], ["Si", 0.125, 0.625, 0.3122], ["Si", 0.375, 0.875, 0.3122], ["Si", 0.625, 0.125, 0.3122], ["Si", 0.875, 0.375, 0.3122], ["Si", 0.625, 0.625, 0.3122], ["Si", 0.875, 0.875, 0.3122], ["Si", 0.0, 0.0, 0.2676], ["Si", 0.25, 0.25, 0.2676], ["Si", 0.0, 0.5, 0.2676], ["Si", 0.25, 0.75, 0.2676], ["Si", 0.5, 0.0, 0.2676], ["Si", 0.75, 0.25, 0.2676], ["Si", 0.5, 0.5, 0.2676], ["Si", 0.75, 0.75, 0.2676], ["Si", 0.125, 0.375, 0.223], ["Si", 0.375, 0.125, 0.223], ["Si", 0.125, 0.875, 0.223], ["Si", 0.375, 0.625, 0.223], ["Si", 0.625, 0.375, 0.223], ["Si", 0.875, 0.125, 0.223], ["Si", 0.625, 0.875, 0.223], ["Si", 0.875, 0.625, 0.223], ["Si", 0.0, 0.25, 0.1784], ["Si", 0.25, 0.0, 0.1784], ["Si", 0.0, 0.75, 0.1784], ["Si", 0.25, 0.5, 0.1784], ["Si", 0.5, 0.25, 0.1784], ["Si", 0.75, 0.0, 0.1784], ["Si", 0.5, 0.75, 0.1784], ["Si", 0.75, 0.5, 0.1784], ["Si", 0.125, 0.125, 0.1338], ["Si", 0.375, 0.375, 0.1338], ["Si", 0.125, 0.625, 0.1338], ["Si", 0.375, 0.875, 0.1338], ["Si", 0.625, 0.125, 0.1338], ["Si", 0.875, 0.375, 0.1338], ["Si", 0.625, 0.625, 0.1338], ["Si", 0.875, 0.875, 0.1338], ["Si", 0.9989, 0.0027, 0.0863], ["Si", 0.2442, 0.2555, 0.0866], ["Si", 0.0022, 0.5044, 0.088], ["Si", 0.2455, 0.7486, 0.0887], ["Si", 0.491, 0.0125, 0.0901], ["Si", 0.7508, 0.2491, 0.0863], ["Si", 0.5071, 0.496, 0.0888], ["Si", 0.7489, 0.749, 0.0915], ["Si", 0.13, 0.3908, 0.0395], ["Si", 0.3647, 0.1294, 0.0404], ["Si", 0.117, 0.8673, 0.0416], ["Si", 0.3831, 0.6274, 0.0477], ["Si", 0.626, 0.3724, 0.0394], ["Si", 0.8805, 0.1338, 0.0383], ["Si", 0.6275, 0.8869, 0.0531], ["Si", 0.8687, 0.6262, 0.0452], ["Si", 0.9928, 0.2836, 0.9933], ["Si", 0.2659, 0.9673, 0.9993], ["Si", 0.9583, 0.7708, 0.9979], ["Si", 0.2939, 0.4936, 0.9968], ["Si", 0.4776, 0.2676, 0.9947], ["Si", 0.7552, 0.9831, 0.0028], ["Si", 0.4907, 0.7804, 0.0105], ["Si", 0.7754, 0.4827, 0.9971], ["O", 0.1214, 0.035, 0.6974], ["Al", 0.1044, 0.0941, 0.7493], ["O", 0.0873, 0.4419, 0.5568], ["O", 0.7109, 0.1126, 0.7032], ["O", 0.7035, 0.2321, 0.8685], ["O", 0.1253, 0.8377, 0.6376], ["O", 0.6228, 0.7272, 0.5768], ["Si", 0.2812, 0.9336, 0.9049], ["O", 0.4221, 0.4696, 0.4946], ["O", 0.1396, 0.6751, 0.8915], ["O", 0.6193, 0.7246, 0.744], ["O", 0.9622, 0.9053, 0.8174], ["O", 0.5062, 0.0864, 0.8068], ["O", 0.8934, 0.1442, 0.8224], ["O", 0.7477, 0.7823, 0.9123], ["O", 0.5229, 0.0288, 0.4958], ["Si", 0.8481, 0.1819, 0.8718], ["Si", 0.1801, 0.3735, 0.5922], ["O", 0.5299, 0.4095, 0.867], ["Al", 0.755, 0.9396, 0.9107], ["O", 0.6833, 0.4927, 0.6132], ["Si", 0.3245, 0.5626, 0.6385], ["Si", 0.1886, 0.9085, 0.5097], ["O", 0.1621, 0.9771, 0.7826], ["O", 0.6262, 0.5271, 0.695], ["O", 0.1829, 0.9232, 0.8647], ["O", 0.7808, 0.184, 0.4922], ["Al", 0.7743, 0.7185, 0.5604], ["O", 0.0621, 0.4753, 0.9235], ["Si", 0.3708, 0.3446, 0.5193], ["O", 0.3265, 0.6096, 0.6878], ["O", 0.3407, 0.6937, 0.7662], ["O", 0.3112, 0.3597, 0.5662], ["O", 0.0755, 0.6846, 0.5671], ["Si", 0.2091, 0.3265, 0.8053], ["Si", 0.8077, 0.8402, 0.6454], ["O", 0.1342, 0.2425, 0.7704], ["O", 0.2643, 0.2859, 0.4874], ["Si", 0.6095, 0.7171, 0.796], ["O", 0.7555, 0.3496, 0.5503], ["O", 0.732, 0.9804, 0.7978], ["O", 0.8763, 0.3786, 0.9827], ["Si", 0.6435, 0.6751, 0.6951], ["O", 0.3895, 0.8806, 0.9929], ["O", 0.2053, 0.8797, 0.5603], ["O", 0.9049, 0.3845, 0.6189], ["Si", 0.0162, 0.6082, 0.9111], ["O", 0.3836, 0.3806, 0.9817], ["O", 0.5677, 0.6338, 0.8957], ["Si", 0.5815, 0.1764, 0.6878], ["O", 0.19, 0.489, 0.7952], ["O", 0.7342, 0.5585, 0.9526], ["O", 0.3378, 0.7931, 0.9105], ["O", 0.5473, 0.8427, 0.8147], ["Si", 0.4999, 0.5522, 0.8608], ["O", 0.5412, 0.7252, 0.6605], ["Al", 0.2755, 0.6272, 0.8111], ["O", 0.4916, 0.1973, 0.73], ["O", 0.4914, 0.2574, 0.5168], ["Si", 0.4176, 0.0257, 0.6197], ["O", 0.7771, 0.7212, 0.6774], ["Si", 0.8027, 0.4407, 0.5889], ["Si", 0.1973, 0.9357, 0.6706], ["Si", 0.8348, 0.5799, 0.8295], ["O", 0.8771, 0.8831, 0.4466], ["O", 0.3561, 0.2906, 0.7966], ["O", 0.057, 0.9652, 0.4935], ["Si", 0.5231, 0.1243, 0.5379], ["O", 0.074, 0.2421, 0.9518], ["O", 0.9245, 0.1793, 0.6707], ["Si", 0.8762, 0.0161, 0.7977], ["O", 0.4179, 0.101, 0.5736], ["O", 0.7683, 0.7361, 0.5029], ["O", 0.5715, 0.7295, 0.9702], ["O", 0.1373, 0.7308, 0.8108], ["Si", 0.4826, 0.22, 0.7823], ["O", 0.0129, 0.571, 0.4916], ["Si", 0.5866, 0.4515, 0.6512], ["O", 0.5246, 0.5995, 0.8116], ["Si", 0.1755, 0.7674, 0.5944], ["O", 0.9249, 0.2975, 0.8848], ["O", 0.9236, 0.0578, 0.7473], ["O", 0.8639, 0.7952, 0.5992], ["O", 0.8931, 0.1598, 0.5741], ["O", 0.3472, 0.5898, 0.8645], ["O", 0.4533, 0.4888, 0.6313], ["Al", 0.0684, 0.6042, 0.7745], ["O", 0.4114, 0.8653, 0.4417], ["Al", 0.5391, 0.0668, 0.9218], ["O", 0.2889, 0.5768, 0.9514], ["O", 0.1205, 0.2491, 0.6078], ["Al", 0.9647, 0.2339, 0.6194], ["O", 0.8826, 0.3831, 0.4585], ["O", 0.398, 0.0217, 0.9009], ["O", 0.283, 0.0199, 0.6393], ["Si", 0.2765, 0.6603, 0.9091], ["O", 0.5243, 0.2024, 0.9504], ["O", 0.6262, 0.9946, 0.8764], ["Si", 0.7786, 0.2016, 0.5461], ["O", 0.75, 0.4586, 0.8363], ["O", 0.8782, 0.9419, 0.6743], ["O", 0.2121, 0.4673, 0.6315], ["Al", 0.0718, 0.3274, 0.9018], ["Si", 0.6628, 0.6781, 0.9332], ["O", 0.8603, 0.883, 0.9844], ["O", 0.2195, 0.7768, 0.4848], ["Si", 0.1142, 0.8844, 0.8191], ["Si", 0.2642, 0.7068, 0.7208], ["O", 0.2848, 0.011, 0.4915], ["O", 0.5108, 0.0882, 0.6539], ["O", 0.6767, 0.9037, 0.6332], ["O", 0.6569, 0.1231, 0.5595], ["O", 0.4544, 0.888, 0.6045], ["Si", 0.0161, 0.5652, 0.5454], ["O", 0.9257, 0.5599, 0.7888], ["O", 0.2926, 0.6778, 0.6049], ["O", 0.2774, 0.8453, 0.7021], ["O", 0.601, 0.3067, 0.6623], ["O", 0.6684, 0.0004, 0.9567], ["Si", 0.5718, 0.8072, 0.6171], ["Si", 0.5992, 0.9802, 0.8231], ["O", 0.2091, 0.9756, 0.9496], ["O", 0.1724, 0.315, 0.8562], ["O", 0.5999, 0.3055, 0.795], ["O", 0.1214, 0.6634, 0.7264], ["O", 0.9113, 0.612, 0.8737], ["O", 0.8572, 0.0557, 0.8996], ["Si", 0.8555, 0.075, 0.6963], ["Si", 0.6512, 0.3501, 0.8421], ["O", 0.9852, 0.6959, 0.9529], ["O", 0.8651, 0.5651, 0.5614], ["O", 0.743, 0.6939, 0.8179]]}, "structure_after_r2scan": {"lattice_angstrom": [[10.88, 0.0, 0.0], [0.0, 10.88, 0.0], [0.0, 0.0, 30.49]], "sites_fractional": [["Si", 0.9971, 0.9698, 0.4455], ["Si", 0.2878, 0.3022, 0.4353], ["Si", 0.9734, 0.4961, 0.4483], ["Si", 0.2878, 0.779, 0.439], ["Si", 0.4096, 0.008, 0.4651], ["Si", 0.7931, 0.2652, 0.4492], ["Si", 0.4487, 0.4536, 0.4415], ["Si", 0.7779, 0.7744, 0.4539], ["Si", 0.1189, 0.3902, 0.4015], ["Si", 0.3742, 0.1294, 0.4018], ["Si", 0.1336, 0.8734, 0.3972], ["Si", 0.3773, 0.6183, 0.4008], ["Si", 0.6286, 0.3672, 0.409], ["Si", 0.892, 0.1257, 0.4034], ["Si", 0.6382, 0.8581, 0.4016], ["Si", 0.8667, 0.632, 0.4014], ["Si", 0.0047, 0.2535, 0.3568], ["Si", 0.2525, 0.0055, 0.3556], ["Si", 0.0001, 0.7487, 0.3563], ["Si", 0.2478, 0.504, 0.3555], ["Si", 0.5076, 0.2497, 0.3586], ["Si", 0.7533, 0.0029, 0.3598], ["Si", 0.5019, 0.7474, 0.3574], ["Si", 0.744, 0.497, 0.3592], ["Si", 0.125, 0.125, 0.3122], ["Si", 0.375, 0.375, 0.3122], ["Si", 0.125, 0.625, 0.3122], ["Si", 0.375, 0.875, 0.3122], ["Si", 0.625, 0.125, 0.3122], ["Si", 0.875, 0.375, 0.3122], ["Si", 0.625, 0.625, 0.3122], ["Si", 0.875, 0.875, 0.3122], ["Si", 0.0, 0.0, 0.2676], ["Si", 0.25, 0.25, 0.2676], ["Si", 0.0, 0.5, 0.2676], ["Si", 0.25, 0.75, 0.2676], ["Si", 0.5, 0.0, 0.2676], ["Si", 0.75, 0.25, 0.2676], ["Si", 0.5, 0.5, 0.2676], ["Si", 0.75, 0.75, 0.2676], ["Si", 0.125, 0.375, 0.223], ["Si", 0.375, 0.125, 0.223], ["Si", 0.125, 0.875, 0.223], ["Si", 0.375, 0.625, 0.223], ["Si", 0.625, 0.375, 0.223], ["Si", 0.875, 0.125, 0.223], ["Si", 0.625, 0.875, 0.223], ["Si", 0.875, 0.625, 0.223], ["Si", 0.0, 0.25, 0.1784], ["Si", 0.25, 0.0, 0.1784], ["Si", 0.0, 0.75, 0.1784], ["Si", 0.25, 0.5, 0.1784], ["Si", 0.5, 0.25, 0.1784], ["Si", 0.75, 0.0, 0.1784], ["Si", 0.5, 0.75, 0.1784], ["Si", 0.75, 0.5, 0.1784], ["Si", 0.125, 0.125, 0.1338], ["Si", 0.375, 0.375, 0.1338], ["Si", 0.125, 0.625, 0.1338], ["Si", 0.375, 0.875, 0.1338], ["Si", 0.625, 0.125, 0.1338], ["Si", 0.875, 0.375, 0.1338], ["Si", 0.625, 0.625, 0.1338], ["Si", 0.875, 0.875, 0.1338], ["Si", 0.9973, 0.0022, 0.0868], ["Si", 0.244, 0.2554, 0.0874], ["Si", 0.0015, 0.5043, 0.0886], ["Si", 0.2444, 0.7488, 0.0894], ["Si", 0.4908, 0.0117, 0.0907], ["Si", 0.7499, 0.2491, 0.0868], ["Si", 0.5057, 0.4961, 0.0893], ["Si", 0.7492, 0.7486, 0.0919], ["Si", 0.1275, 0.3888, 0.0407], ["Si", 0.3623, 0.1264, 0.0418], ["Si", 0.1142, 0.8655, 0.0425], ["Si", 0.379, 0.6251, 0.0487], ["Si", 0.6224, 0.3704, 0.0404], ["Si", 0.8775, 0.1316, 0.039], ["Si", 0.625, 0.8842, 0.054], ["Si", 0.8667, 0.6239, 0.0457], ["Si", 0.9895, 0.2813, 0.9955], ["Si", 0.2643, 0.9647, 0.0012], ["Si", 0.9564, 0.7683, 0.999], ["Si", 0.2894, 0.4894, 0.9988], ["Si", 0.4736, 0.2634, 0.9967], ["Si", 0.7523, 0.9803, 0.0038], ["Si", 0.4878, 0.7768, 0.0122], ["Si", 0.7715, 0.4797, 0.9989], ["O", 0.1212, 0.0315, 0.6998], ["Al", 0.1004, 0.0916, 0.7512], ["O", 0.0811, 0.4403, 0.5589], ["O", 0.7094, 0.1145, 0.704], ["O", 0.6981, 0.23, 0.872], ["O", 0.1207, 0.8356, 0.6397], ["O", 0.6208, 0.7231, 0.5782], ["Si", 0.2752, 0.9282, 0.9067], ["O", 0.4236, 0.4751, 0.4949], ["O", 0.1364, 0.6619, 0.8907], ["O", 0.6175, 0.7236, 0.7447], ["O", 0.955, 0.9035, 0.819], ["O", 0.5, 0.0825, 0.8085], ["O", 0.8816, 0.1409, 0.8233], ["O", 0.7426, 0.779, 0.9149], ["O", 0.5222, 0.0383, 0.4979], ["Si", 0.8424, 0.1772, 0.8733], ["Si", 0.1784, 0.3755, 0.5933], ["O", 0.5246, 0.4062, 0.8691], ["Al", 0.7494, 0.9356, 0.9112], ["O", 0.6819, 0.4882, 0.6146], ["Si", 0.3212, 0.563, 0.64], ["Si", 0.1876, 0.9109, 0.5115], ["O", 0.1564, 0.9768, 0.7855], ["O", 0.6201, 0.5274, 0.6955], ["O", 0.1743, 0.9165, 0.8673], ["O", 0.7813, 0.1829, 0.4934], ["Al", 0.7716, 0.7156, 0.5608], ["O", 0.0512, 0.4708, 0.9264], ["Si", 0.3729, 0.3519, 0.5206], ["O", 0.3252, 0.606, 0.6899], ["O", 0.3361, 0.6913, 0.7685], ["O", 0.3089, 0.3708, 0.5667], ["O", 0.0733, 0.6825, 0.5689], ["Si", 0.2048, 0.3236, 0.8074], ["Si", 0.8044, 0.8386, 0.6456], ["O", 0.1284, 0.2391, 0.7732], ["O", 0.2696, 0.2874, 0.4887], ["Si", 0.6053, 0.7132, 0.7966], ["O", 0.7581, 0.3489, 0.5514], ["O", 0.7256, 0.9744, 0.7982], ["O", 0.872, 0.375, 0.9851], ["Si", 0.6379, 0.6753, 0.6952], ["O", 0.3879, 0.8781, 0.9946], ["O", 0.1992, 0.881, 0.5623], ["O", 0.9024, 0.3819, 0.6213], ["Si", 0.011, 0.6043, 0.9123], ["O", 0.3794, 0.3765, 0.9843], ["O", 0.5631, 0.6292, 0.8973], ["Si", 0.5778, 0.1746, 0.689], ["O", 0.1851, 0.4857, 0.7973], ["O", 0.7305, 0.5539, 0.9541], ["O", 0.3287, 0.7871, 0.9136], ["O", 0.5416, 0.8374, 0.8162], ["Si", 0.4968, 0.549, 0.8616], ["O", 0.5356, 0.7294, 0.6614], ["Al", 0.2684, 0.625, 0.8128], ["O", 0.4905, 0.1954, 0.7319], ["O", 0.4946, 0.2672, 0.5214], ["Si", 0.4153, 0.0253, 0.6206], ["O", 0.7718, 0.7198, 0.6775], ["Si", 0.8024, 0.4388, 0.5904], ["Si", 0.1953, 0.9325, 0.6722], ["Si", 0.8296, 0.5764, 0.8312], ["O", 0.8744, 0.8865, 0.4513], ["O", 0.3519, 0.2866, 0.7987], ["O", 0.0574, 0.9692, 0.4949], ["Si", 0.5231, 0.1315, 0.5404], ["O", 0.0706, 0.239, 0.9541], ["O", 0.9267, 0.175, 0.6715], ["Si", 0.8692, 0.013, 0.7981], ["O", 0.4182, 0.1077, 0.5764], ["O", 0.7654, 0.7312, 0.5033], ["O", 0.5667, 0.7223, 0.9721], ["O", 0.1301, 0.7286, 0.8118], ["Si", 0.4785, 0.2166, 0.7839], ["O", 0.0118, 0.5703, 0.4928], ["Si", 0.5822, 0.4502, 0.6518], ["O", 0.5225, 0.5945, 0.8124], ["Si", 0.1715, 0.7677, 0.5959], ["O", 0.9225, 0.2902, 0.8865], ["O", 0.9192, 0.0557, 0.7484], ["O", 0.8611, 0.7938, 0.5996], ["O", 0.8939, 0.1585, 0.5754], ["O", 0.3447, 0.5871, 0.8656], ["O", 0.4502, 0.4906, 0.632], ["Al", 0.063, 0.5997, 0.7754], ["O", 0.4133, 0.8673, 0.4453], ["Al", 0.5341, 0.063, 0.9227], ["O", 0.2823, 0.5699, 0.9529], ["O", 0.122, 0.2495, 0.6092], ["Al", 0.9657, 0.2327, 0.6202], ["O", 0.8817, 0.3833, 0.4611], ["O", 0.3938, 0.014, 0.9021], ["O", 0.2814, 0.0151, 0.6407], ["Si", 0.2716, 0.6529, 0.9103], ["O", 0.5181, 0.1973, 0.9522], ["O", 0.6214, 0.9907, 0.8771], ["Si", 0.7798, 0.201, 0.547], ["O", 0.7457, 0.4551, 0.8392], ["O", 0.8731, 0.9385, 0.6761], ["O", 0.2082, 0.4678, 0.6335], ["Al", 0.0676, 0.3238, 0.9039], ["Si", 0.6582, 0.6733, 0.9347], ["O", 0.8582, 0.8806, 0.9866], ["O", 0.2202, 0.7793, 0.487], ["Si", 0.1069, 0.8816, 0.8208], ["Si", 0.2615, 0.7033, 0.7226], ["O", 0.2864, 0.0128, 0.4949], ["O", 0.5065, 0.0817, 0.6571], ["O", 0.6744, 0.9032, 0.6332], ["O", 0.6571, 0.1264, 0.5621], ["O", 0.4539, 0.89, 0.6034], ["Si", 0.0135, 0.5646, 0.5464], ["O", 0.9217, 0.5552, 0.7911], ["O", 0.2895, 0.6799, 0.6074], ["O", 0.2744, 0.8421, 0.704], ["O", 0.5925, 0.3053, 0.6635], ["O", 0.6652, 0.9977, 0.9579], ["Si", 0.569, 0.8073, 0.6171], ["Si", 0.5933, 0.9753, 0.8238], ["O", 0.2058, 0.9728, 0.9516], ["O", 0.1699, 0.3137, 0.8586], ["O", 0.5959, 0.3005, 0.7978], ["O", 0.119, 0.6593, 0.728], ["O", 0.9039, 0.61, 0.8758], ["O", 0.8528, 0.0508, 0.901], ["Si", 0.853, 0.0736, 0.6969], ["Si", 0.6465, 0.3467, 0.8446], ["O", 0.9868, 0.6979, 0.9533], ["O", 0.8634, 0.5638, 0.5632], ["O", 0.738, 0.6904, 0.8194]]}, "definitions": "The barrier for holes is the channel's valence edge less the insulator's, and that for electrons is the insulator's conduction edge less the channel's. By our own rule, the glass's valence edge passes over one filled level for every 20 anions, which in oxides usually puts it 0.2 to 0.7 eV under the highest, and with nitrogen can put it further. Its conduction edge passes over up to as many empty levels that are spread over fewer than ten atoms.", "run_times": ["r²SCAN and HSE06 on the channel's crystal in our DFT code (8 atoms): 26 s on 16 vCPUs (Intel Xeon).", "melt, quench and vibrations of the glass with PET-MAD, 6 runs (116 atoms): 2,184 to 2,346 s each on 4 vCPUs (AMD EPYC).", "r²SCAN relaxation of the glass in our DFT code, 6 runs (116 atoms): 107 to 225 s each on 16 vCPUs (AMD EPYC, Intel Xeon).", "levels of the glass in our DFT code, once with HSE06 and twice with dielectric-dependent PBE0, 6 runs (116 atoms): 189 to 423 s each on 16 vCPUs (AMD EPYC).", "melt and quench of the insulator on the channel with PET-MAD, 10 runs (220 atoms): 942 to 1,181 s each on 16 vCPUs (AMD EPYC).", "r²SCAN relaxation of the stack in our DFT code, 10 runs (220 atoms): 77 to 316 s each on 16 vCPUs (AMD EPYC, Intel Xeon)."]}